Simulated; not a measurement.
{"material": "amorphous SiO₂/largely crystalline HfO₂ with an oxide layer of 75% Ga and 25% Sc", "family": "dipole layers between amorphous silica and largely crystalline hafnia", "design": {"dopant": "Sc", "codopant": "Ga", "share": 75}, "added_cations_1e14_per_cm2": {"Ga": 5.44, "Sc": 1.81}, "method": "Learned potentials made this structure. NEP89 quenched the two films, and PET-MAD relaxed them, and then, with every mass set to 25 u, melted the middle of the stack at 5000 K, held it at 3200 K for 4.5 ps, cooled it to 1400 K in 9 ps and then to 100 K, and relaxed it. r²SCAN at 500 eV (PAW, Γ point, dipole correction) then relaxed it for up to 12 steps, towards 0.12 eV/Å. Atoms tagged 0 stayed where the potentials put them, and those tagged 2 moved as one body. The undoped stacks' and crystalline oxides' values were calculated beforehand in the DFT code, with the same PAW files. A threshold shift is the vacuum step of a blank, which is the same stack with a layer of HfO₂, less this stack's.", "check_against_measurements": "This method missed its check: for six elements, differences between mean shifts were 0.32 V off, where 0.25 was allowed and predicting no change gives 0.44. That supports a large change's direction, and not its size. The other quantities are unchecked. No measured shift was compared for Ga. Measured with Sc alone, in other stacks: −0.05 V for a whole film of its oxide, with fixed charge taken out (Adachi et al., ECS Transactions 11(4), 157, 2007).", "limits": "There is no silicon channel, gate metal or fixed charge, and the layer was put at the interface by hand. The potentials have no explicit long-range electrostatics. PET-MAD's energies favour large dipoles more than r²SCAN's do, so it probably exaggerates differences between layers. The slab's free faces can set its gap. The melt's height is fixed by an assumed volume for each oxide, which the added thickness mostly repeats.", "note": "This is one small glass. Its step scatters from glass to glass by 0.6 to 1.2 V, depending on the layer, so only the mean of many is a prediction. A state's shares are as the DFT code divides it among the atoms, and another division would give other shares.", "zero_of_the_shifts": "The blank only adds HfO₂ to HfO₂, which should shift nothing, yet its vacuum step lies 0.26 ± 0.05 V from that of the stack with no layer, for an unknown cause. So the zero of these shifts is unsure by about that much, and those from the blank were mostly more negative than the measured ones.", "threshold_shift_of_all_cells_V": {"mean": 0.043, "standard_error": 0.068, "cells": 127, "mean_from_the_stack_with_no_layer": 0.308}, "r2SCAN": {"vacuum_step_hafnia_less_silica_eV": -2.339, "slab_gap_eV": 3.341, "highest_filled_state_shares": {"O": 0.95, "Si": 0.03, "Hf": 0.0, "Ga": 0.02, "Sc": 0.0}, "lowest_empty_state_shares": {"O": 0.49, "Si": 0.01, "Hf": 0.22, "Ga": 0.21, "Sc": 0.07}, "threshold_shift_V": 0.659, "largest_force_left_eV_per_angstrom": 0.117, "dopants": {"Ga": {"effective_coordination_number": 4.21, "oxygen_bond_angstrom": 1.868, "share_of_its_oxygens_on_Si": 0.35, "share_of_its_oxygens_on_Hf": 0.65}, "Sc": {"effective_coordination_number": 5.92, "oxygen_bond_angstrom": 2.135, "share_of_its_oxygens_on_Si": 0.18, "share_of_its_oxygens_on_Hf": 0.73}}, "Si_O_Si_bridges": 42, "oxygens_on_one_Si": 12, "O_O_bonds": 0}, "structure_from_the_learned_potentials": {"cell_angstrom": [10.5, 10.5, 29.0], "elements": "O O Si O O Si O Si Si O O O Si O O O O O O O O O O Si O O O O O Si Si O Si Si O O O O Si O O O O Si Si O Si Si Si O O Si Si O Si O O O Si O O O Si O Si O O Si O O O Si O O Hf O O O Hf O Hf O O O O O O Hf O O Hf O O O O O Hf O Hf O Hf O Hf O Hf Hf O Hf Hf Hf O Hf O O Hf O O Hf O Hf O Hf O O O O O O O O Hf Hf O Hf O O O O Hf O Hf O O O Ga O O O O O O O Ga O Ga Sc O Sc Ga O O Ga O Ga", "tags": "10111001000001111011110001100110010111100010001010000010110100100001101012122121121112211211112112221122221222212121212211221221111211122221121211111111111111111111", "positions_angstrom": [[5.345, 8.398, 10.8], [4.267, 9.809, 8.929], [1.682, 1.164, 11.903], [8.135, 2.172, 11.762], [0.088, 0.829, 12.1], [1.011, 0.326, 6.882], [6.202, 9.382, 7.009], [7.179, 9.996, 12.946], [4.406, 6.244, 7.35], [1.91, 1.123, 5.78], [3.037, 5.492, 7.741], [6.726, 3.792, 5.321], [10.164, 8.204, 6.769], [1.278, 6.535, 9.832], [8.483, 0.402, 13.49], [1.568, 2.775, 12.009], [9.089, 4.366, 10.795], [7.624, 4.59, 7.739], [2.699, 8.813, 10.575], [7.583, 9.289, 11.57], [2.176, 5.227, 11.992], [2.282, 0.794, 10.444], [8.337, 10.475, 7.999], [10.288, 6.881, 9.31], [7.386, 8.302, 9.048], [2.214, 4.124, 9.563], [9.481, 7.191, 10.64], [5.408, 3.419, 7.603], [9.9, 5.67, 8.305], [3.897, 7.276, 14.32], [3.892, 7.863, 11.189], [10.489, 1.35, 7.587], [3.357, 1.663, 6.307], [2.356, 5.532, 10.396], [8.288, 2.269, 6.667], [9.331, 5.422, 13.404], [3.73, 6.392, 10.515], [3.599, 3.342, 13.5], [6.936, 8.074, 10.637], [9.252, 4.658, 5.817], [2.946, 2.609, 7.588], [0.332, 9.541, 6.156], [3.731, 7.919, 12.836], [2.288, 4.052, 7.916], [7.985, 3.82, 6.349], [8.599, 2.178, 9.303], [8.113, 3.17, 10.46], [4.647, 9.438, 7.388], [2.745, 10.044, 9.5], [0.233, 6.815, 6.134], [1.908, 10.267, 8.106], [6.268, 4.406, 8.592], [8.918, 1.454, 7.906], [4.84, 5.424, 5.985], [10.023, 4.279, 14.265], [10.433, 8.205, 8.383], [4.525, 8.176, 15.51], [6.611, 3.73, 10.028], [7.622, 9.087, 7.662], [7.091, 6.64, 11.366], [4.16, 0.255, 6.535], [5.475, 5.844, 8.559], [9.299, 1.604, 12.731], [4.175, 7.852, 7.141], [10.364, 5.351, 6.772], [8.543, 8.26, 6.61], [1.026, 4.237, 6.915], [2.189, 3.928, 12.895], [5.24, 9.692, 18.041], [4.233, 2.712, 5.391], [5.844, 0.413, 12.885], [5.255, 3.833, 6.006], [8.02, 8.759, 16.811], [6.596, 0.726, 23.619], [6.841, 2.57, 19.492], [6.6, 4.225, 23.629], [1.345, 0.723, 23.619], [0.306, 0.703, 20.099], [2.641, 9.466, 23.25], [10.444, 9.777, 15.262], [6.911, 6.015, 19.482], [9.366, 2.473, 21.86], [7.93, 7.976, 19.5], [9.682, 2.745, 13.834], [3.316, 4.347, 16.221], [9.038, 7.725, 23.671], [6.644, 5.972, 21.667], [4.082, 4.303, 18.265], [5.477, 4.134, 19.919], [6.641, 9.475, 21.662], [1.614, 5.991, 19.581], [1.248, 4.372, 14.188], [5.51, 0.842, 20.029], [7.948, 0.675, 19.231], [6.646, 2.482, 21.665], [0.042, 2.307, 18.142], [9.457, 4.146, 18.235], [1.393, 5.969, 21.667], [2.643, 2.469, 23.253], [6.597, 7.726, 23.62], [1.554, 9.385, 19.493], [8.026, 4.203, 19.782], [7.893, 9.472, 23.246], [4.113, 9.468, 21.86], [10.479, 0.723, 22.145], [7.894, 2.471, 23.249], [4.512, 0.462, 15.552], [7.894, 5.972, 23.252], [2.642, 5.967, 23.255], [10.478, 7.722, 22.146], [3.786, 7.719, 23.677], [4.43, 1.33, 13.864], [3.791, 4.218, 23.679], [2.755, 0.511, 19.59], [5.227, 7.72, 22.149], [0.184, 7.59, 19.778], [4.116, 5.97, 21.866], [1.539, 5.459, 16.16], [1.345, 7.719, 23.622], [10.482, 4.223, 22.15], [0.191, 4.168, 20.048], [6.632, 9.527, 19.576], [9.038, 0.72, 23.67], [9.365, 9.473, 21.854], [5.484, 5.945, 18.082], [3.786, 0.714, 23.673], [1.396, 2.479, 21.666], [5.738, 2.92, 14.946], [10.443, 9.648, 18.069], [2.771, 4.298, 19.789], [9.305, 7.829, 17.991], [5.232, 4.222, 22.153], [5.485, 7.772, 19.982], [1.596, 2.456, 19.554], [2.764, 7.749, 19.832], [4.118, 2.472, 21.866], [1.392, 9.47, 21.663], [9.041, 4.22, 23.673], [5.227, 0.72, 22.147], [8.492, 5.967, 18.054], [1.425, 8.75, 15.986], [1.349, 4.222, 23.628], [7.908, 2.983, 17.574], [9.366, 5.972, 21.863], [6.708, 2.255, 16.375], [2.316, 7.107, 14.963], [5.503, 2.362, 17.871], [0.362, 7.264, 16.64], [10.059, 4.533, 15.878], [0.74, 5.101, 17.938], [2.506, 9.065, 17.613], [3.079, 2.453, 18.161], [8.625, 9.878, 15.336], [4.707, 5.905, 14.166], [4.536, 4.292, 14.852], [5.892, 9.553, 15.982], [7.151, 9.066, 14.299], [4.128, 7.713, 18.329], [9.668, 0.746, 18.621], [2.907, 6.118, 17.875], [2.704, 0.672, 13.073], [4.245, 0.941, 18.531], [7.367, 0.618, 16.031], [8.729, 5.906, 11.701]]}, "structure_after_r2SCAN": {"cell_angstrom": [10.5, 10.5, 29.0], "elements": "O O Si O O Si O Si Si O O O Si O O O O O O O O O O Si O O O O O Si Si O Si Si O O O O Si O O O O Si Si O Si Si Si O O Si Si O Si O O O Si O O O Si O Si O O Si O O O Si O O Hf O O O Hf O Hf O O O O O O Hf O O Hf O O O O O Hf O Hf O Hf O Hf O Hf Hf O Hf Hf Hf O Hf O O Hf O O Hf O Hf O Hf O O O O O O O O Hf Hf O Hf O O O O Hf O Hf O O O Ga O O O O O O O Ga O Ga Sc O Sc Ga O O Ga O Ga", "tags": "10111001000001111011110001100110010111100010001010000010110100100001101012122121121112211211112112221122221222212121212211221221111211122221121211111111111111111111", "positions_angstrom": [[5.248, 8.305, 10.776], [4.267, 9.809, 8.929], [1.357, 1.039, 11.814], [7.887, 2.085, 11.691], [-0.225, 0.646, 11.999], [1.011, 0.326, 6.882], [6.202, 9.382, 7.009], [6.837, 9.921, 12.791], [4.406, 6.244, 7.35], [1.91, 1.123, 5.78], [3.037, 5.492, 7.741], [6.726, 3.792, 5.321], [10.164, 8.204, 6.769], [1.307, 6.546, 9.745], [8.102, 0.316, 13.425], [1.187, 2.654, 11.862], [9.053, 4.274, 10.82], [7.624, 4.59, 7.739], [2.661, 8.738, 10.522], [7.448, 9.251, 11.482], [1.861, 5.144, 11.942], [2.128, 0.693, 10.434], [8.337, 10.475, 7.999], [10.288, 6.881, 9.31], [7.386, 8.302, 9.048], [2.19, 4.091, 9.557], [9.522, 7.12, 10.678], [5.408, 3.419, 7.603], [9.9, 5.67, 8.305], [3.618, 7.11, 14.265], [3.804, 7.79, 11.21], [10.489, 1.35, 7.587], [3.357, 1.663, 6.307], [2.265, 5.486, 10.402], [8.288, 2.269, 6.667], [9.004, 5.282, 13.373], [3.661, 6.268, 10.666], [3.246, 3.187, 13.314], [6.84, 8.018, 10.57], [9.252, 4.658, 5.817], [2.946, 2.609, 7.588], [0.332, 9.541, 6.156], [3.604, 7.929, 12.856], [2.288, 4.052, 7.916], [7.985, 3.82, 6.349], [8.599, 2.178, 9.303], [8.035, 3.127, 10.447], [4.647, 9.438, 7.388], [2.724, 9.997, 9.486], [0.233, 6.815, 6.134], [1.908, 10.267, 8.106], [6.268, 4.406, 8.592], [8.918, 1.454, 7.906], [4.84, 5.424, 5.985], [9.684, 4.088, 14.163], [10.433, 8.205, 8.383], [4.212, 7.833, 15.604], [6.562, 3.723, 10.02], [7.622, 9.087, 7.662], [7.032, 6.574, 11.241], [4.16, 0.255, 6.535], [5.475, 5.844, 8.559], [9.004, 1.436, 12.649], [4.175, 7.852, 7.141], [10.364, 5.351, 6.772], [8.543, 8.26, 6.61], [1.026, 4.237, 6.915], [1.829, 3.788, 12.755], [4.819, 9.496, 17.808], [4.233, 2.712, 5.391], [5.496, 0.313, 12.638], [5.255, 3.833, 6.006], [7.598, 8.521, 16.59], [6.156, 0.495, 23.342], [6.434, 2.356, 19.237], [6.159, 3.994, 23.352], [0.904, 0.492, 23.343], [-0.133, 0.479, 19.82], [2.2, 9.235, 22.974], [10.019, 9.574, 15.006], [6.491, 5.798, 19.211], [8.926, 2.242, 21.583], [7.523, 7.758, 19.255], [9.4, 2.547, 13.766], [2.967, 4.147, 15.987], [8.597, 7.494, 23.395], [6.204, 5.741, 21.39], [3.679, 4.064, 18.021], [5.046, 3.896, 19.662], [6.2, 9.244, 21.385], [1.245, 5.816, 19.339], [0.899, 4.206, 14.065], [5.078, 0.62, 19.772], [7.525, 0.458, 18.984], [6.205, 2.251, 21.388], [-0.385, 2.085, 17.861], [9.054, 3.947, 17.979], [0.952, 5.738, 21.39], [2.202, 2.238, 22.976], [6.156, 7.496, 23.344], [1.134, 9.181, 19.211], [7.604, 3.994, 19.544], [7.452, 9.241, 22.969], [3.672, 9.237, 21.583], [10.038, 0.492, 21.869], [7.453, 2.24, 22.973], [4.203, 0.24, 15.318], [7.453, 5.741, 22.976], [2.201, 5.736, 22.978], [10.038, 7.491, 21.87], [3.346, 7.488, 23.401], [4.097, 1.189, 13.68], [3.35, 3.987, 23.402], [2.331, 0.305, 19.334], [4.786, 7.489, 21.873], [-0.233, 7.378, 19.521], [3.675, 5.739, 21.59], [1.181, 5.292, 15.985], [0.904, 7.488, 23.346], [10.041, 3.992, 21.873], [-0.239, 3.901, 19.782], [6.217, 9.302, 19.317], [8.597, 0.489, 23.394], [8.924, 9.242, 21.577], [5.084, 5.692, 17.811], [3.345, 0.483, 23.396], [0.955, 2.248, 21.389], [5.382, 2.721, 14.724], [10.01, 9.426, 17.798], [2.344, 4.082, 19.524], [8.897, 7.585, 17.754], [4.792, 3.991, 21.877], [5.066, 7.545, 19.684], [1.153, 2.245, 19.28], [2.362, 7.564, 19.531], [3.677, 2.241, 21.589], [0.951, 9.239, 21.387], [8.6, 3.99, 23.396], [4.786, 0.489, 21.871], [8.054, 5.75, 17.794], [0.999, 8.569, 15.718], [0.908, 3.991, 23.351], [7.479, 2.807, 17.342], [8.925, 5.741, 21.586], [6.313, 2.038, 16.153], [2.002, 6.939, 14.77], [5.078, 2.141, 17.623], [-0.03, 7.07, 16.375], [9.695, 4.304, 15.768], [0.315, 4.977, 17.746], [2.079, 8.89, 17.332], [2.639, 2.232, 17.888], [8.226, 9.691, 15.164], [4.401, 5.745, 13.989], [4.212, 4.125, 14.641], [5.541, 9.342, 15.808], [6.729, 8.939, 14.096], [3.739, 7.512, 17.965], [9.232, 0.529, 18.331], [2.513, 5.906, 17.613], [2.309, 0.559, 13.038], [3.822, 0.73, 18.27], [7.013, 0.403, 15.947], [8.64, 5.84, 11.635]]}, "run_times": ["melt and quench of 2 cells with the learned potential PET-MAD, 64 runs (164 atoms): 2,055 to 5,384 s each on 4 vCPUs (AMD EPYC, Intel Xeon).", "r²SCAN relaxation, 128 runs (164 atoms): 103 to 858 s each on 16 vCPUs (AMD EPYC, Intel Xeon).", "HSE06 single point, 4 runs (164 atoms): 388 to 704 s each on 16 vCPUs (AMD EPYC, Intel Xeon)."]}